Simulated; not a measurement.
{"material": "amorphous SiO₂/largely crystalline HfO₂ with an oxide layer of 75% In and 25% Sr", "family": "dipole layers between amorphous silica and largely crystalline hafnia", "design": {"dopant": "In", "codopant": "Sr", "share": 25}, "added_cations_1e14_per_cm2": {"In": 5.44, "Sr": 1.81}, "method": "Learned potentials made this structure. NEP89 quenched the two films, and PET-MAD relaxed them, and then, with every mass set to 25 u, melted the middle of the stack at 5000 K, held it at 3200 K for 4.5 ps, cooled it to 1400 K in 9 ps and then to 100 K, and relaxed it. r²SCAN at 500 eV (PAW, Γ point, dipole correction) then relaxed it for up to 12 steps, towards 0.12 eV/Å. Atoms tagged 0 stayed where the potentials put them, and those tagged 2 moved as one body. The undoped stacks' and crystalline oxides' values were calculated beforehand in the DFT code, with the same PAW files. A threshold shift is the vacuum step of a blank, which is the same stack with a layer of HfO₂, less this stack's.", "check_against_measurements": "This method missed its check: for six elements, differences between mean shifts were 0.32 V off, where 0.25 was allowed and predicting no change gives 0.44. That supports a large change's direction, and not its size. The other quantities are unchecked. No measured shift was compared for In. Measured with Sr alone, in other stacks: the most negative of five caps of unknown dose (Kirsch et al., Applied Physics Letters, 2008), whose shifts were 0.25 to 0.6 V in size (Sivasubramani et al., VLSI Symposium 2007).", "limits": "There is no silicon channel, gate metal or fixed charge, and the layer was put at the interface by hand. The potentials have no explicit long-range electrostatics. PET-MAD's energies favour large dipoles more than r²SCAN's do, so it probably exaggerates differences between layers. The slab's free faces can set its gap. The melt's height is fixed by an assumed volume for each oxide, which the added thickness mostly repeats.", "note": "This is one small glass. Its step scatters from glass to glass by 0.6 to 1.2 V, depending on the layer, so only the mean of many is a prediction. A state's shares are as the DFT code divides it among the atoms, and another division would give other shares.", "zero_of_the_shifts": "The blank only adds HfO₂ to HfO₂, which should shift nothing, yet its vacuum step lies 0.26 ± 0.05 V from that of the stack with no layer, for an unknown cause. So the zero of these shifts is unsure by about that much, and those from the blank were mostly more negative than the measured ones.", "threshold_shift_of_all_cells_V": {"mean": -0.549, "standard_error": 0.076, "cells": 127, "mean_from_the_stack_with_no_layer": -0.278}, "r2SCAN": {"vacuum_step_hafnia_less_silica_eV": -2.708, "slab_gap_eV": 1.858, "highest_filled_state_shares": {"Si": 0.05, "O": 0.94, "Hf": 0.0, "In": 0.0, "Sr": 0.01}, "lowest_empty_state_shares": {"Si": 0.01, "O": 0.58, "Hf": 0.07, "In": 0.34, "Sr": 0.0}, "threshold_shift_V": 1.199, "largest_force_left_eV_per_angstrom": 0.096, "dopants": {"In": {"effective_coordination_number": 4.81, "oxygen_bond_angstrom": 2.138, "share_of_its_oxygens_on_Si": 0.14, "share_of_its_oxygens_on_Hf": 0.82}, "Sr": {"effective_coordination_number": 5.93, "oxygen_bond_angstrom": 2.49, "share_of_its_oxygens_on_Si": 0.82, "share_of_its_oxygens_on_Hf": 0.36}}, "Si_O_Si_bridges": 42, "oxygens_on_one_Si": 12, "O_O_bonds": 0}, "structure_from_the_learned_potentials": {"cell_angstrom": [10.5, 10.5, 29.0], "elements": "Si O O O O O O Si O Si O O Si O Si Si O O O O O O O Si O Si Si Si O Si O O Si O Si O O O Si Si O O O O O O Si Si O O O O O O Si Si O O O O O Si Si O O O O Si O Si O Si O Hf Hf O Hf Hf Hf O O Hf Hf O O Hf Hf O Hf O O O O O O O Hf O Hf Hf O O O Hf O O O O O O Hf O O Hf O O O Hf O O O Hf O O O Hf O Hf O O O O O O O Hf Hf O Hf Hf O O O O In In Sr O Sr In O O O In O O In O O O O In O", "tags": "0001010101010001011001101010100111000001011010011110001100101100101111101222212122212212112121222111122122112211111112222221122111212121122121111111111111111111111", "positions_angstrom": [[4.192, 7.309, 6.237], [10.113, 2.678, 6.913], [5.676, 0.878, 5.115], [4.338, 4.914, 12.227], [7.445, 2.252, 6.62], [4.286, 7.46, 12.571], [2.158, 2.069, 6.391], [4.653, 8.805, 11.738], [2.629, 6.923, 6.009], [0.492, 1.396, 14.952], [1.363, 6.406, 8.337], [2.386, 5.558, 10.596], [7.486, 5.762, 8.571], [6.693, 7.176, 8.458], [5.198, 10.013, 5.934], [8.274, 0.347, 9.749], [8.448, 8.192, 6.37], [7.728, 4.975, 9.958], [8.925, 6.053, 11.95], [10.499, 6.681, 5.97], [5.989, 3.708, 5.247], [3.821, 3.427, 10.026], [0.506, 7.306, 10.875], [3.377, 1.341, 7.187], [9.379, 4.805, 14.41], [1.363, 6.176, 6.71], [9.454, 10.078, 12.277], [5.959, 2.256, 5.997], [3.332, 9.657, 11.851], [1.162, 3.162, 7.073], [6.44, 9.789, 6.955], [8.974, 3.526, 11.967], [1.017, 6.025, 9.914], [9.547, 0.119, 10.712], [8.837, 1.728, 7.218], [5.156, 6.067, 5.877], [8.263, 9.516, 8.773], [6.666, 4.734, 7.617], [5.213, 7.354, 9.075], [9.104, 3.423, 13.606], [4.788, 8.552, 5.331], [0.88, 5.052, 16.575], [4.835, 5.909, 9.761], [4.737, 2.256, 7.097], [6.96, 0.622, 10.655], [1.644, 3.34, 8.628], [6.424, 5.077, 6.023], [6.682, 0.398, 12.278], [5.977, 9.447, 12.409], [3.26, 6.101, 14.479], [1.751, 1.907, 10.924], [8.926, 6.031, 7.888], [8.643, 1.626, 8.825], [3.774, 10.405, 6.603], [4.504, 6.067, 13.396], [8.995, 4.794, 10.966], [4.245, 7.67, 7.834], [7.83, 5.786, 5.522], [5.056, 8.496, 10.174], [1.404, 4.589, 6.386], [7.755, 2.876, 14.23], [9.934, 7.262, 12.189], [8.938, 6.659, 6.377], [8.978, 0.225, 6.605], [8.195, 0.365, 12.935], [2.813, 1.052, 8.684], [10.353, 4.906, 10.073], [2.516, 2.465, 9.702], [1.976, 0.817, 14.63], [3.881, 4.925, 10.666], [5.972, 6.079, 14.033], [8.029, 9.513, 7.163], [7.928, 9.467, 20.261], [9.643, 1.468, 23.458], [4.395, 9.301, 22.358], [0.896, 7.862, 23.882], [6.144, 1.466, 23.459], [1.093, 3.482, 17.903], [9.643, 6.717, 23.457], [2.844, 2.024, 18.317], [2.645, 8.184, 22.065], [7.893, 9.304, 22.361], [2.645, 6.714, 23.454], [4.4, 4.249, 20.242], [0.891, 5.421, 23.824], [0.894, 4.051, 22.356], [9.522, 5.388, 19.743], [7.889, 5.424, 23.831], [2.439, 0.538, 19.7], [6.362, 4.57, 18.076], [7.895, 2.616, 23.885], [0.937, 2.117, 16.44], [6.144, 2.936, 22.069], [10.09, 7.08, 18.839], [7.895, 7.865, 23.885], [4.394, 7.862, 23.883], [7.893, 4.054, 22.359], [0.967, 7.735, 16.198], [6.042, 5.582, 19.826], [6.247, 0.184, 19.67], [0.922, 9.522, 20.194], [2.644, 2.934, 22.064], [4.392, 2.613, 23.883], [2.826, 0.667, 16.413], [7.889, 0.175, 23.833], [9.632, 0.215, 21.874], [0.147, 7.128, 13.649], [8.325, 6.765, 16.446], [0.897, 2.612, 23.882], [2.64, 0.21, 21.872], [2.956, 5.656, 19.77], [7.748, 6.604, 19.68], [4.331, 10.157, 20.045], [7.663, 2.974, 18.461], [5.482, 3.756, 15.774], [4.561, 6.826, 19.891], [3.512, 9.388, 15.825], [0.895, 9.3, 22.357], [9.643, 8.189, 22.07], [6.139, 0.214, 21.873], [0.891, 0.172, 23.826], [4.394, 4.052, 22.356], [2.641, 5.46, 21.872], [8.127, 1.414, 19.613], [7.851, 4.18, 20.278], [6.144, 6.714, 23.458], [6.138, 5.463, 21.871], [10.12, 6.247, 15.472], [5.824, 1.985, 18.915], [2.37, 7.086, 18.452], [4.395, 0.171, 23.829], [9.553, 3.924, 18.294], [6.145, 8.187, 22.07], [5.082, 6.974, 16.768], [9.632, 5.464, 21.872], [6.196, 1.974, 14.964], [9.705, 0.241, 19.803], [9.644, 2.938, 22.07], [2.644, 1.465, 23.456], [0.942, 8.374, 18.055], [4.394, 5.42, 23.828], [10.061, 0.155, 15.355], [0.614, 1.638, 19.514], [0.999, 4.628, 19.964], [2.957, 6.296, 16.485], [8.376, 0.102, 16.402], [1.541, 10.155, 10.486], [5.784, 1.46, 13.081], [2.116, 8.8, 13.848], [8.139, 8.055, 18.35], [6.645, 9.524, 17.948], [3.03, 4.591, 17.918], [6.662, 10.349, 15.308], [4.6, 3.155, 17.647], [9.563, 9.665, 18.003], [8.961, 8.536, 12.141], [5.441, 8.953, 16.22], [0.445, 10.092, 12.762], [2.098, 10.053, 17.998], [4.583, 1.459, 16.28], [10.374, 2.455, 13.935], [6.484, 5.599, 15.934], [7.654, 2.009, 16.744]]}, "structure_after_r2SCAN": {"cell_angstrom": [10.5, 10.5, 29.0], "elements": "Si O O O O O O Si O Si O O Si O Si Si O O O O O O O Si O Si Si Si O Si O O Si O Si O O O Si Si O O O O O O Si Si O O O O O O Si Si O O O O O Si Si O O O O Si O Si O Si O Hf Hf O Hf Hf Hf O O Hf Hf O O Hf Hf O Hf O O O O O O O Hf O Hf Hf O O O Hf O O O O O O Hf O O Hf O O O Hf O O O Hf O O O Hf O Hf O O O O O O O Hf Hf O Hf Hf O O O O In In Sr O Sr In O O O In O O In O O O O In O", "tags": "0001010101010001011001101010100111000001011010011110001100101100101111101222212122212212112121222111122122112211111112222221122111212121122121111111111111111111111", "positions_angstrom": [[4.192, 7.309, 6.237], [10.113, 2.678, 6.913], [5.676, 0.878, 5.115], [4.482, 4.831, 12.12], [7.445, 2.252, 6.62], [4.429, 7.392, 12.48], [2.158, 2.069, 6.391], [4.792, 8.781, 11.722], [2.629, 6.923, 6.009], [0.828, 1.162, 14.777], [1.363, 6.406, 8.337], [2.424, 5.508, 10.596], [7.486, 5.762, 8.571], [6.693, 7.176, 8.458], [5.198, 10.013, 5.934], [8.36, 0.328, 9.735], [8.448, 8.192, 6.37], [7.758, 4.983, 9.971], [9.014, 5.97, 11.983], [10.499, 6.681, 5.97], [5.989, 3.708, 5.247], [3.856, 3.394, 9.95], [0.568, 7.264, 10.86], [3.377, 1.341, 7.187], [9.994, 4.594, 14.223], [1.363, 6.176, 6.71], [9.602, 10.015, 12.213], [5.959, 2.256, 5.997], [3.491, 9.648, 11.872], [1.162, 3.162, 7.073], [6.44, 9.789, 6.955], [9.132, 3.425, 11.876], [1.064, 5.987, 9.894], [9.663, 0.072, 10.659], [8.837, 1.728, 7.218], [5.156, 6.067, 5.877], [8.263, 9.516, 8.773], [6.666, 4.734, 7.617], [5.213, 7.354, 9.075], [9.379, 3.29, 13.498], [4.788, 8.552, 5.331], [1.317, 4.858, 16.466], [4.84, 5.906, 9.721], [4.737, 2.256, 7.097], [7.069, 0.572, 10.672], [1.644, 3.34, 8.628], [6.424, 5.077, 6.023], [6.846, 0.307, 12.27], [6.135, 9.365, 12.418], [3.472, 5.964, 14.346], [1.802, 1.903, 10.941], [8.926, 6.031, 7.888], [8.643, 1.626, 8.825], [3.774, 10.405, 6.603], [4.702, 5.983, 13.26], [9.05, 4.747, 10.938], [4.245, 7.67, 7.834], [7.83, 5.786, 5.522], [5.133, 8.522, 10.148], [1.404, 4.589, 6.386], [7.96, 3.101, 14.214], [10.008, 7.208, 12.16], [8.938, 6.659, 6.377], [8.978, 0.225, 6.605], [8.372, 0.327, 12.919], [2.813, 1.052, 8.684], [10.387, 4.89, 10.033], [2.522, 2.458, 9.689], [2.33, 0.661, 14.412], [3.925, 4.879, 10.599], [6.182, 6.023, 13.879], [8.029, 9.513, 7.163], [8.378, 9.199, 20.072], [10.113, 1.196, 23.257], [4.866, 9.029, 22.156], [1.367, 7.59, 23.68], [6.614, 1.194, 23.257], [1.528, 3.256, 17.707], [10.113, 6.445, 23.256], [3.246, 1.8, 18.15], [3.115, 7.913, 21.863], [8.363, 9.032, 22.159], [3.115, 6.442, 23.253], [4.87, 3.976, 20.031], [1.361, 5.15, 23.622], [1.364, 3.779, 22.154], [9.98, 5.125, 19.548], [8.359, 5.152, 23.629], [2.88, 0.281, 19.489], [6.842, 4.313, 17.874], [8.365, 2.344, 23.683], [1.318, 1.934, 16.235], [6.615, 2.665, 21.867], [10.51, 6.801, 18.611], [8.366, 7.594, 23.683], [4.864, 7.591, 23.682], [8.363, 3.782, 22.157], [1.392, 7.507, 16.046], [6.512, 5.316, 19.623], [6.704, -0.087, 19.455], [1.381, 9.247, 19.993], [3.114, 2.662, 21.862], [4.862, 2.341, 23.681], [3.224, 0.457, 16.175], [8.36, -0.097, 23.631], [10.102, -0.057, 21.672], [0.267, 7.104, 13.597], [8.692, 6.487, 16.258], [1.367, 2.341, 23.681], [3.11, -0.062, 21.671], [3.408, 5.418, 19.588], [8.204, 6.354, 19.538], [4.789, 9.909, 19.837], [8.13, 2.718, 18.252], [5.715, 3.558, 15.659], [5.029, 6.557, 19.71], [3.892, 9.188, 15.599], [1.365, 9.029, 22.155], [10.113, 7.917, 21.868], [6.61, -0.058, 21.671], [1.361, -0.1, 23.624], [4.864, 3.78, 22.154], [3.111, 5.188, 21.67], [8.586, 1.144, 19.383], [8.309, 3.909, 20.078], [6.615, 6.442, 23.256], [6.608, 5.191, 21.67], [10.508, 6.05, 15.347], [6.29, 1.727, 18.732], [2.78, 6.874, 18.342], [4.865, -0.1, 23.627], [9.997, 3.662, 18.109], [6.615, 7.915, 21.868], [5.463, 6.733, 16.609], [10.102, 5.192, 21.67], [6.577, 1.84, 14.902], [10.149, -0.029, 19.606], [10.114, 2.666, 21.868], [3.114, 1.193, 23.254], [1.365, 8.156, 17.888], [4.864, 5.149, 23.626], [10.537, -0.136, 15.319], [1.058, 1.36, 19.371], [1.444, 4.375, 19.807], [3.335, 6.067, 16.353], [8.758, -0.201, 16.197], [1.704, 10.143, 10.479], [6.006, 1.406, 13.076], [2.3, 8.611, 13.745], [8.558, 7.769, 18.146], [7.07, 9.243, 17.75], [3.459, 4.369, 17.771], [7.014, 10.127, 15.154], [5.004, 2.915, 17.569], [9.986, 9.381, 17.831], [9.043, 8.491, 12.109], [5.812, 8.683, 15.989], [0.593, 9.992, 12.694], [2.53, 9.831, 17.779], [4.991, 1.224, 16.159], [10.467, 2.118, 13.829], [6.817, 5.336, 15.685], [8.114, 1.758, 16.524]]}, "run_times": ["melt and quench of 2 cells with the learned potential PET-MAD, 64 runs (163 atoms): 2,027 to 4,912 s each on 4 vCPUs (AMD EPYC, Intel Xeon).", "r²SCAN relaxation, 127 runs (163 atoms): 136 to 1,043 s each on 16 vCPUs (AMD EPYC, Intel Xeon).", "HSE06 single point, 4 runs (163 atoms): 420 to 833 s each on 16 vCPUs (AMD EPYC, Intel Xeon)."]}